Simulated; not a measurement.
{"material": "amorphous Ge₄₂Sb₂₇Te₃₁", "family": "infrared chalcogenide glasses", "design": {"base": "Ge", "second": "Te", "second_percent": 31, "third": "Sb", "third_percent": 27, "fourth": null, "fourth_percent": 0}, "nominal_atomic_percent": {"Ge": 42.0, "Sb": 27.0, "Te": 31.0}, "method": "One cell of this glass, which learned potentials quenched from the melt and DFT then relaxed. One cell's values scatter about the glass's. The melts were cooled under a load, which was chosen to bring six trial glasses near their measured densities. So fast a quench leaves more disorder than a real glass has, and the composition may really crystallise or unmix. The cells were relaxed in r²SCAN+rVV10 at one k-point, without spin, first by VASP and then more tightly by our DFT code, which moved this cell's atoms by up to 0.08 Å. The density, the neighbours, the spectrum and HSE06's levels are our DFT code's, of the cells as it left them. The moduli, the formation energy and any dielectric constant are VASP's, of the cells as VASP had left them. A cell counts as relaxed if no force is over 0.15 eV/Å. A learned potential proposes how the ions follow a strain or a field, and directions in which it slides are pinned. That can leave one cell's modulus a fifth too high. The moduli are Voigt's averages, an upper bound. Neighbours are counted within 0.4 Å of the sum of their covalent radii but not across four-membered rings, and their means are over the atoms. The mean bond length averages each kind of bond's median. The formation energy is from the elements' crystals and molecules, whose runs had their own cutoff and k-meshes, with no correction. The electrons' responses are plain r²SCAN's. The spectrum is our DFT code's, of independent electrons on a 2×2×2 mesh, with the empty bands raised by HSE06's shift. Tauc's line is fitted where α is 100,000 to 400,000 per cm. The index is at 1550 nm, from that spectrum alone. The index leaves out the defects' absorption, below the Tauc gap or under 0.25 eV in r²SCAN. A nearly gapless cell's index can be a fifth from the others'. In plain r²SCAN this cell's gap is 0.31 eV at Γ, but 0.06 eV on the spectrum's mesh, so a gap at Γ overstates its band gap.", "check_against_measurements": {"summary": "Against measurements on chalcogenide films and glasses, this method's mean error, and its root-mean-square error in a change, were: density 3% low and 4% (32 cases, and 1 with no value); Young's modulus 14% low and 20% (32 cases); index 7% high and 11% (18 cases); dielectric constant κ 4% high and 24% (8 cases, and 2 with no value); Tauc gap 22% low and 29% (27 cases). Over amorphous materials of all sorts, they were 1% high and 2% for 50 bond lengths, and 1% high and 13% for 53 coordination numbers. Between like materials the Tauc gap did no better than predicting no change. There were too few cases to judge dielectric constant κ. No formation energy or thermal conductivity was compared. The check didn't have our DFT code's relaxation, spectra and levels, so the errors with those are untested.", "properties": {"density": {"bar": "met", "least_change_taken_as_resolved": "10%"}, "Young's modulus": {"bar": "missed, with an error in a change of 20%, against a bar of 13% and 44% for predicting no change", "least_change_taken_as_resolved": "22%"}, "refractive index": {"bar": "missed, with an error in a change of 11%, against a bar of 3.5% and 22% for predicting no change", "least_change_taken_as_resolved": "13%"}, "mean bond length": {"bar": "missed, with an error in a change of 2.7% among films, against a bar of 2% and 22% for predicting no change", "least_change_taken_as_resolved": "4%"}, "mean coordination number": {"bar": "missed, with an error in a change of 13% (15% among films), against a bar of 10% and 69% for predicting no change", "least_change_taken_as_resolved": "17%"}}, "failed": {"Tauc gap, between like materials": "an error in a change of 29%, against a bar of 9% and 24% for predicting no change"}}, "atoms_in_the_cell": {"Ge": 43, "Sb": 28, "Te": 32}, "density_g_per_cm3": 5.562, "youngs_modulus_gpa": null, "mean_coordination": 3.165, "mean_bond_length_angstrom": 2.685, "formation_energy_ev_per_atom": 0.106, "refractive_index": 4.548, "tauc_gap_ev": 0.441, "bulk_modulus_gpa": null, "shear_modulus_gpa": null, "hse06_gap_between_levels_at_gamma_ev": 0.442, "failures": ["It gave no response to a field. As VASP had left it, its gap in r²SCAN is under 0.25 eV, which is too narrow for a finite field."], "structure_from_the_learned_potential": {"cubic_cell_side_angstrom": 14.647, "positions_angstrom": {"Ge": [[10.076, 14.086, 1.601], [1.537, 1.892, 2.702], [0.092, 7.569, 3.094], [14.447, 10.62, 1.697], [5.351, 4.122, 9.673], [3.138, 9.456, 0.514], [2.055, 6.065, 10.148], [8.937, 3.328, 11.243], [10.286, 13.209, 5.31], [3.416, 13.247, 9.606], [12.826, 1.643, 6.065], [10.31, 9.202, 11.922], [12.913, 10.1, 5.366], [10.417, 5.698, 6.221], [1.319, 11.002, 3.609], [4.128, 0.628, 8.408], [4.572, 3.936, 4.292], [13.577, 3.967, 5.691], [6.65, 0.634, 7.83], [9.159, 0.694, 5.022], [3.801, 5.967, 3.214], [0.585, 13.212, 4.67], [3.484, 10.932, 13.225], [9.478, 11.493, 8.899], [1.035, 3.637, 4.512], [3.573, 10.768, 2.56], [2.252, 1.248, 6.947], [10.114, 9.117, 8.406], [0.453, 4.14, 9.444], [0.287, 13.013, 7.095], [12.239, 7.43, 2.979], [1.417, 5.551, 3.092], [12.364, 2.379, 12.073], [8.491, 7.449, 11.734], [12.34, 10.917, 3.022], [1.228, 11.461, 12.537], [4.946, 5.49, 1.09], [11.332, 5.879, 11.729], [10.291, 11.538, 11.221], [11.002, 13.011, 7.698], [0.167, 12.281, 14.591], [8.687, 6.573, 2.577], [11.708, 13.26, 3.276]], "Sb": [[5.873, 9.478, 7.97], [13.05, 11.329, 7.788], [2.281, 11.46, 8.004], [7.156, 3.667, 4.803], [9.381, 0.268, 13.629], [4.342, 13.227, 1.986], [7.019, 12.061, 8.084], [0.683, 8.353, 0.522], [10.095, 9.915, 1.962], [5.093, 7.773, 14.442], [13.55, 0.45, 3.686], [11.718, 9.503, 14.186], [5.481, 9.787, 4.165], [12.494, 13.431, 13.97], [1.395, 13.814, 11.26], [14.572, 9.18, 12.108], [5.741, 12.556, 10.698], [11.456, 0.408, 9.587], [3.079, 0.406, 13.268], [5.135, 13.093, 13.824], [0.72, 8.986, 5.286], [3.383, 3.981, 14.165], [4.786, 9.87, 11.008], [6.904, 9.358, 12.837], [12.611, 12.833, 11.118], [14.457, 0.823, 8.109], [1.757, 14.141, 0.977], [8.233, 12.177, 1.975]], "Te": [[2.794, 6.403, 12.705], [10.442, 4.575, 9.568], [10.293, 2.249, 6.816], [4.06, 7.614, 5.187], [2.882, 3.798, 6.39], [13.559, 1.345, 14.26], [8.426, 11.488, 4.772], [13.699, 5.687, 7.645], [3.579, 2.336, 10.317], [13.876, 4.642, 11.858], [12.033, 8.34, 10.098], [0.883, 4.26, 0.873], [7.903, 6.459, 5.206], [4.217, 2.285, 2.294], [4.332, 11.819, 6.179], [11.768, 4.902, 3.935], [4.331, 6.354, 8.862], [6.663, 4.491, 11.892], [12.078, 6.844, 0.336], [10.794, 8.502, 5.89], [7.074, 3.379, 7.833], [9.763, 1.769, 2.762], [1.33, 8.551, 9.741], [10.31, 3.551, 13.464], [6.941, 8.569, 1.88], [8.575, 12.22, 13.061], [7.25, 4.4, 1.638], [8.724, 0.761, 10.56], [7.975, 7.672, 9.028], [2.738, 0.057, 4.653], [6.836, 0.992, 14.366], [6.536, 0.516, 5.12]]}}, "structure_relaxed_by_dft": {"cubic_cell_side_angstrom": 14.689, "positions_angstrom": {"Ge": [[10.171, 14.09, 1.507], [1.491, 1.87, 2.79], [0.123, 7.572, 3.094], [14.495, 10.71, 1.705], [5.451, 4.248, 9.707], [3.124, 9.503, 0.585], [2.053, 6.075, 10.187], [8.875, 3.275, 11.345], [10.324, 13.147, 5.257], [3.527, 13.417, 9.702], [12.901, 1.608, 6.124], [10.335, 9.201, 11.989], [12.979, 10.067, 5.276], [10.424, 5.79, 6.314], [1.289, 11.091, 3.648], [4.282, 0.682, 8.372], [4.648, 3.932, 4.344], [13.667, 3.936, 5.747], [6.854, 0.738, 7.893], [9.276, 0.646, 4.973], [3.845, 5.95, 3.249], [0.583, 13.287, 4.758], [3.456, 10.938, 13.279], [9.577, 11.435, 8.908], [1.093, 3.693, 4.53], [3.546, 10.838, 2.63], [2.299, 1.251, 6.988], [10.137, 9.066, 8.415], [0.475, 4.056, 9.587], [0.277, 13.071, 7.19], [12.291, 7.406, 3.054], [1.458, 5.579, 3.065], [12.394, 2.381, 12.034], [8.535, 7.43, 11.731], [12.385, 10.933, 2.978], [1.233, 11.527, 12.476], [4.868, 5.437, 1.045], [11.292, 5.8, 11.818], [10.385, 11.529, 11.235], [11.09, 12.896, 7.613], [0.153, 12.282, 14.558], [8.692, 6.585, 2.578], [11.757, 13.263, 3.245]], "Sb": [[5.981, 9.725, 7.671], [13.14, 11.239, 7.678], [2.35, 11.626, 8.124], [7.238, 3.64, 4.831], [9.317, 0.264, 13.549], [4.328, 13.289, 2.044], [7.153, 12.155, 8.23], [0.627, 8.426, 0.609], [10.153, 9.913, 1.914], [5.165, 7.851, 14.645], [13.551, 0.445, 3.743], [11.79, 9.452, 14.234], [5.432, 9.83, 4.315], [12.538, 13.474, 13.876], [1.448, 13.954, 11.308], [0.015, 9.237, 11.844], [5.749, 12.545, 10.864], [11.529, 0.188, 9.397], [3.024, 0.476, 13.365], [5.008, 13.169, 13.862], [0.732, 8.99, 5.262], [3.189, 4.277, 13.975], [4.753, 9.826, 11.178], [6.948, 9.317, 12.927], [12.712, 12.777, 11.056], [14.246, 0.735, 8.296], [1.714, 14.139, 0.993], [8.328, 12.172, 1.868]], "Te": [[2.675, 6.76, 12.703], [10.495, 4.406, 9.672], [10.37, 2.16, 6.819], [3.962, 7.639, 5.227], [2.98, 3.809, 6.413], [13.649, 1.324, 14.202], [8.28, 11.612, 4.72], [13.771, 5.591, 7.76], [3.838, 2.344, 10.347], [13.913, 4.662, 11.95], [12.033, 8.245, 10.186], [0.802, 4.397, 0.824], [7.965, 6.508, 5.222], [4.144, 2.422, 2.284], [4.33, 11.99, 6.209], [11.799, 4.885, 4.054], [4.351, 6.458, 8.989], [6.712, 4.638, 11.982], [11.989, 6.756, 0.406], [10.825, 8.565, 5.859], [7.197, 3.515, 7.868], [9.791, 1.721, 2.687], [1.245, 8.485, 9.454], [10.359, 3.521, 13.52], [6.925, 8.593, 2.032], [8.647, 12.223, 13.069], [7.231, 4.416, 1.55], [8.208, 0.824, 10.756], [7.944, 7.754, 9.05], [2.748, 0.099, 4.61], [6.856, 0.816, 14.659], [6.664, 0.603, 5.129]]}}, "structure_as_vasp_had_left_it": {"cubic_cell_side_angstrom": 14.709, "positions_angstrom": {"Ge": [[10.189, 14.112, 1.501], [1.485, 1.864, 2.791], [0.114, 7.59, 3.103], [14.51, 10.72, 1.709], [5.465, 4.249, 9.719], [3.117, 9.524, 0.584], [2.065, 6.068, 10.219], [8.899, 3.28, 11.347], [10.332, 13.166, 5.263], [3.527, 13.433, 9.717], [12.913, 1.611, 6.137], [10.351, 9.211, 12.002], [13.003, 10.088, 5.291], [10.442, 5.787, 6.321], [1.289, 11.107, 3.653], [4.283, 0.68, 8.384], [4.643, 3.928, 4.329], [13.688, 3.941, 5.763], [6.861, 0.74, 7.895], [9.283, 0.65, 4.974], [3.838, 5.964, 3.26], [0.578, 13.303, 4.768], [3.453, 10.957, 13.291], [9.588, 11.444, 8.915], [1.094, 3.692, 4.54], [3.549, 10.853, 2.635], [2.294, 1.248, 6.997], [10.157, 9.073, 8.42], [0.475, 4.053, 9.606], [0.275, 13.093, 7.206], [12.297, 7.417, 3.065], [1.447, 5.591, 3.078], [12.414, 2.381, 12.042], [8.546, 7.433, 11.733], [12.399, 10.944, 2.987], [1.221, 11.541, 12.492], [4.893, 5.502, 1.062], [11.314, 5.814, 11.831], [10.397, 11.543, 11.246], [11.098, 12.92, 7.623], [0.145, 12.299, 14.581], [8.714, 6.608, 2.572], [11.771, 13.28, 3.249]], "Sb": [[5.981, 9.737, 7.682], [13.154, 11.258, 7.703], [2.349, 11.634, 8.136], [7.244, 3.653, 4.815], [9.338, 0.269, 13.556], [4.337, 13.311, 2.055], [7.16, 12.173, 8.237], [0.621, 8.431, 0.602], [10.158, 9.924, 1.922], [5.172, 7.888, 14.649], [13.567, 0.45, 3.748], [11.804, 9.469, 14.255], [5.443, 9.843, 4.322], [12.544, 13.495, 13.896], [1.437, 13.975, 11.318], [0.008, 9.231, 11.878], [5.76, 12.569, 10.881], [11.523, 0.204, 9.409], [3.022, 0.483, 13.376], [5.01, 13.192, 13.88], [0.738, 9.004, 5.278], [3.231, 4.255, 14.058], [4.766, 9.843, 11.19], [6.982, 9.344, 12.935], [12.721, 12.807, 11.065], [14.259, 0.742, 8.315], [1.715, 14.16, 0.994], [8.335, 12.194, 1.865]], "Te": [[2.696, 6.736, 12.742], [10.521, 4.416, 9.676], [10.376, 2.168, 6.827], [3.983, 7.636, 5.249], [2.988, 3.811, 6.423], [13.669, 1.327, 14.216], [8.284, 11.627, 4.725], [13.797, 5.603, 7.775], [3.841, 2.35, 10.362], [13.932, 4.67, 11.973], [12.064, 8.256, 10.204], [0.807, 4.4, 0.832], [7.985, 6.52, 5.221], [4.151, 2.394, 2.277], [4.337, 12.006, 6.22], [11.821, 4.882, 4.055], [4.36, 6.464, 9.011], [6.731, 4.632, 11.997], [12.007, 6.765, 0.408], [10.852, 8.57, 5.859], [7.202, 3.524, 7.867], [9.802, 1.727, 2.685], [1.267, 8.489, 9.492], [10.373, 3.516, 13.534], [6.934, 8.622, 2.035], [8.654, 12.235, 13.085], [7.234, 4.422, 1.565], [8.243, 0.821, 10.751], [7.954, 7.765, 9.048], [2.751, 0.087, 4.617], [6.864, 0.819, 14.658], [6.668, 0.61, 5.123]]}}, "notes_on_the_results": {"why_null": "Values of youngs_modulus_gpa, bulk_modulus_gpa and shear_modulus_gpa that aren't known to be sound are left out."}, "run_times": ["melt and quench on a learned NEP in LAMMPS, and an anneal on PET-MAD-S 1.6, 6 runs (97 to 103 atoms): 805 to 1,559 s each on 4 vCPUs (AMD EPYC, Intel Xeon).", "r²SCAN+rVV10 relaxation in our DFT code, 6 runs (97 to 103 atoms): 53 to 194 s each on 8 vCPUs (AMD EPYC).", "r²SCAN optical spectrum and HSE06 levels in our DFT code, 6 runs (97 to 103 atoms): 102 to 197 s each on 16 vCPUs (AMD EPYC, Intel Xeon)."]}